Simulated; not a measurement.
{"material": "amorphous Ge₀.₇Er₀.₃O₁.₈₅ on GaN", "family": "amorphous insulators on GaN and silicon carbide", "design": {"channel": "GaN", "host": "Ge", "guest": "Er", "share": 0.3, "nitrogen": 0}, "what": "one cell of amorphous Ge₀.₇Er₀.₃O₁.₈₅", "formula": "Er12Ge28O74", "method": "Quenched from the melt with the learned potential PET-MAD, which also gave the vibrations, and relaxed with its cell in r²SCAN (our DFT code). The gap with vibrations is from one snapshot, so its difference from the gap at rest is noisy. A gap is at Γ. It passes over one filled level for every 20 anions, and up to as many empty ones that are spread over fewer than ten atoms. The optical permittivity is from r²SCAN in VASP.", "check_against_measurements": {"summary": "Barriers for holes were compared with 18 photoemission values from three groups, mostly of simple oxides on GaN. A change of insulator within one group's values was 0.63 eV off, against 1.03 eV for predicting no change, but among the metal oxides alone it was hardly better than predicting no change. Barriers for electrons failed the same check (1.6 eV off, no better than no change), and oxynitrides, the interface's own dipole and the other properties are unchecked.", "properties": {"barrier for holes": {"bar": "missed, with an error in a change of 0.63 eV, where 0.5 was allowed and predicting no change gives 1.03", "least_change_taken_as_resolved": "0.65 eV"}}, "failed": {"barrier for electrons": "an error in a change of 1.63 eV, against a bar of 0.50 and 1.60 for predicting no change"}}, "known_limit": "Against 12 measured cases on GaN and SiC, ten of this method's conduction edges were within about 0.8 eV, as often high as low. MgO's was about 3 eV too low, and that of an oxide of Al and Ti 1.5 eV too high. So a change in the barrier for electrons between insulators was no better than predicting none. Where our DFT code holds a lanthanide's 4f shell in the core, it uses pslibrary's PAW files with an added f projector. That projector was set by agreement with VASP, so a repeat in VASP isn't wholly independent.", "caveats": ["The learned potential treated Er as Y. DFT has Er with its 4f shell in the core, so the edges leave out any 4f levels.", "By our own rule, a cell is partly crystallised if its cations' strongest Bragg peak is over half a perfect crystal's. Glassy ones have 0.15 to 0.4 of it, and some lie between.", "The hybrid's gaps of these glasses can miss those of real films by about 2 eV either way. Silica's is 9.9 eV against a measured 8.9 (Afanas'ev and Stesmans, 2000), and MgO's barriers on GaN are 2.3 eV for holes and 0.1 for electrons, against a measured 1.2 and 2.8 (Supardan and colleagues, 2019)."], "quench_ps": 14.4, "partly_crystallised": false, "density_g_cm3": 4.992, "optical_permittivity_zz": 2.868, "gap_ev": {"r2scan": 3.487, "hse06": 4.619, "dielectric_dependent_pbe0": 6.355, "dielectric_dependent_pbe0_with_vibrations": 6.177}, "cations": {"Er": {"anions_around": 6.333, "median_bond_angstrom": 2.293}, "Ge": {"anions_around": 4.107, "median_bond_angstrom": 1.76}}, "largest_force_left_ev_angstrom": 0.033, "structure_from_learned_potential": {"lattice_angstrom": [[12.13, 0.0, 0.0], [0.0, 12.13, 0.0], [0.0, 0.0, 12.13]], "sites_fractional": [["O", 0.5619, 0.4672, 0.6062], ["O", 0.8025, 0.9632, 0.0737], ["O", 0.7876, 0.4071, 0.662], ["Ge", 0.9174, 0.9568, 0.1604], ["Er", 0.1884, 0.726, 0.1428], ["O", 0.2659, 0.9654, 0.7509], ["O", 0.8523, 0.6935, 0.0957], ["Ge", 0.5939, 0.078, 0.5907], ["Ge", 0.2944, 0.8497, 0.378], ["O", 0.7565, 0.4948, 0.0499], ["Er", 0.909, 0.3806, 0.5218], ["O", 0.1729, 0.1818, 0.7297], ["O", 0.3657, 0.699, 0.1677], ["Er", 0.0665, 0.8644, 0.5449], ["Ge", 0.5358, 0.8403, 0.9151], ["Er", 0.0716, 0.1691, 0.5431], ["Ge", 0.6777, 0.4963, 0.6881], ["O", 0.9335, 0.2254, 0.4241], ["Ge", 0.3624, 0.7479, 0.5577], ["O", 0.4242, 0.9252, 0.8745], ["O", 0.187, 0.7942, 0.3085], ["O", 0.7294, 0.5002, 0.4627], ["Ge", 0.6761, 0.9081, 0.1263], ["Ge", 0.7843, 0.4695, 0.9084], ["O", 0.2559, 0.8493, 0.5211], ["O", 0.9008, 0.5534, 0.8786], ["O", 0.0861, 0.3016, 0.2686], ["Er", 0.7506, 0.8988, 0.4061], ["O", 0.7591, 0.0822, 0.3941], ["Ge", 0.5845, 0.4508, 0.462], ["O", 0.665, 0.7682, 0.1635], ["O", 0.6606, 0.4806, 0.8329], ["O", 0.57, 0.3165, 0.4187], ["O", 0.1108, 0.4389, 0.913], ["O", 0.657, 0.1851, 0.6561], ["Ge", 0.1959, 0.0575, 0.3429], ["Ge", 0.861, 0.156, 0.3251], ["O", 0.3231, 0.9831, 0.3357], ["O", 0.8223, 0.3293, 0.9139], ["O", 0.5708, 0.5929, 0.1195], ["O", 0.8364, 0.0538, 0.7407], ["O", 0.5355, 0.0997, 0.4593], ["O", 0.8296, 0.8165, 0.7087], ["Ge", 0.0912, 0.5126, 0.0359], ["O", 0.1692, 0.5207, 0.3466], ["O", 0.6217, 0.8368, 0.7998], ["O", 0.2897, 0.5918, 0.8685], ["O", 0.1969, 0.8217, 0.9724], ["O", 0.4287, 0.4179, 0.127], ["O", 0.3603, 0.2576, 0.6124], ["Ge", 0.364, 0.3157, 0.1958], ["Ge", 0.1672, 0.6293, 0.6185], ["O", 0.4777, 0.0184, 0.6568], ["O", 0.2537, 0.2736, 0.1096], ["Ge", 0.1431, 0.0425, 0.7656], ["O", 0.8735, 0.8557, 0.2582], ["O", 0.4182, 0.7721, 0.6817], ["O", 0.9448, 0.0694, 0.2432], ["O", 0.0934, 0.9982, 0.4253], ["Er", 0.4005, 0.5712, 0.0407], ["Ge", 0.7414, 0.6292, 0.4003], ["O", 0.3804, 0.1561, 0.8275], ["Er", 0.5114, 0.6863, 0.2722], ["O", 0.073, 0.6671, 0.5084], ["O", 0.9491, 0.2534, 0.6422], ["O", 0.0181, 0.2117, 0.0696], ["O", 0.0813, 0.0141, 0.8921], ["O", 0.1576, 0.7496, 0.6964], ["O", 0.3033, 0.373, 0.8091], ["O", 0.6484, 0.7385, 0.403], ["O", 0.7616, 0.7053, 0.915], ["O", 0.7042, 0.6393, 0.6785], ["Ge", 0.3069, 0.2485, 0.7413], ["Ge", 0.7282, 0.7424, 0.7778], ["Ge", 0.1645, 0.3754, 0.366], ["Ge", 0.1292, 0.2177, 0.1565], ["O", 0.4146, 0.7714, 0.417], ["O", 0.14, 0.5098, 0.6934], ["Er", 0.3038, 0.7713, 0.8253], ["Ge", 0.7095, 0.6245, 0.1101], ["O", 0.0471, 0.6523, 0.0125], ["Er", 0.809, 0.2305, 0.7425], ["O", 0.307, 0.3526, 0.3332], ["Er", 0.3995, 0.2285, 0.4472], ["O", 0.7727, 0.6015, 0.2527], ["O", 0.0645, 0.008, 0.6527], ["O", 0.297, 0.6179, 0.5538], ["Er", 0.6139, 0.1591, 0.3031], ["Ge", 0.8152, 0.9492, 0.6513], ["O", 0.526, 0.5462, 0.3763], ["Ge", 0.9124, 0.6824, 0.9529], ["O", 0.99, 0.4524, 0.1127], ["O", 0.9415, 0.5053, 0.4025], ["O", 0.1676, 0.0859, 0.206], ["O", 0.8903, 0.9211, 0.5288], ["O", 0.9594, 0.8106, 0.8976], ["O", 0.0349, 0.9013, 0.0992], ["O", 0.4585, 0.7226, 0.9347], ["Ge", 0.0689, 0.8843, 0.9563], ["O", 0.6431, 0.9761, 0.2478], ["O", 0.2268, 0.1677, 0.4301], ["O", 0.6833, 0.9589, 0.5781], ["Ge", 0.05, 0.5907, 0.3818], ["Ge", 0.3997, 0.0242, 0.7739], ["Er", 0.883, 0.3204, 0.0928], ["O", 0.585, 0.9273, 0.0184], ["O", 0.8614, 0.7137, 0.4007], ["O", 0.106, 0.3517, 0.4951], ["Ge", 0.8867, 0.7078, 0.2462], ["O", 0.2168, 0.5513, 0.0946], ["O", 0.0247, 0.667, 0.2559], ["O", 0.4466, 0.2093, 0.2517], ["O", 0.7814, 0.2373, 0.2328], ["Ge", 0.2106, 0.4826, 0.8196]]}, "structure_after_r2scan": {"lattice_angstrom": [[12.206, -0.021, -0.006], [-0.021, 12.013, -0.177], [-0.006, -0.177, 11.855]], "sites_fractional": [["O", 0.5589, 0.4615, 0.6092], ["O", 0.8056, 0.9593, 0.0725], ["O", 0.7896, 0.4027, 0.6612], ["Ge", 0.9187, 0.9558, 0.1625], ["Er", 0.1877, 0.7271, 0.143], ["O", 0.2681, 0.9605, 0.751], ["O", 0.8512, 0.6935, 0.0992], ["Ge", 0.5934, 0.0792, 0.5905], ["Ge", 0.294, 0.8588, 0.3796], ["O", 0.7539, 0.494, 0.053], ["Er", 0.9241, 0.3822, 0.5362], ["O", 0.1787, 0.1762, 0.7233], ["O", 0.3624, 0.701, 0.1712], ["Er", 0.0596, 0.8667, 0.5277], ["Ge", 0.5365, 0.8376, 0.9127], ["Er", 0.0717, 0.1678, 0.5469], ["Ge", 0.6786, 0.4918, 0.6854], ["O", 0.9363, 0.2302, 0.4307], ["Ge", 0.3574, 0.7522, 0.5594], ["O", 0.4252, 0.9243, 0.8771], ["O", 0.184, 0.8088, 0.3065], ["O", 0.7191, 0.5042, 0.4625], ["Ge", 0.6785, 0.9088, 0.1249], ["Ge", 0.7836, 0.4673, 0.9092], ["O", 0.2506, 0.8533, 0.5239], ["O", 0.8999, 0.5493, 0.8787], ["O", 0.0886, 0.2952, 0.2678], ["Er", 0.7456, 0.9069, 0.4037], ["O", 0.7587, 0.0913, 0.3977], ["Ge", 0.5765, 0.453, 0.46], ["O", 0.6626, 0.7697, 0.1641], ["O", 0.6608, 0.4796, 0.8332], ["O", 0.5626, 0.317, 0.4117], ["O", 0.1109, 0.435, 0.9115], ["O", 0.6579, 0.1859, 0.661], ["Ge", 0.1906, 0.062, 0.3366], ["Ge", 0.8613, 0.1622, 0.3282], ["O", 0.3222, 0.9951, 0.3436], ["O", 0.8218, 0.3259, 0.9153], ["O", 0.5667, 0.5919, 0.1235], ["O", 0.8389, 0.0553, 0.7459], ["O", 0.5393, 0.0989, 0.4544], ["O", 0.8304, 0.8169, 0.7017], ["Ge", 0.0901, 0.5108, 0.0385], ["O", 0.1673, 0.5133, 0.3485], ["O", 0.6215, 0.8327, 0.7949], ["O", 0.2896, 0.5916, 0.8712], ["O", 0.1995, 0.8198, 0.9767], ["O", 0.4268, 0.4166, 0.1198], ["O", 0.3691, 0.2476, 0.6064], ["Ge", 0.3669, 0.3118, 0.1892], ["Ge", 0.1659, 0.6324, 0.621], ["O", 0.4787, 0.0146, 0.6534], ["O", 0.2547, 0.2696, 0.1019], ["Ge", 0.1462, 0.0372, 0.7626], ["O", 0.8747, 0.8585, 0.2641], ["O", 0.4171, 0.7753, 0.6849], ["O", 0.9451, 0.075, 0.2427], ["O", 0.089, 0.0043, 0.4202], ["Er", 0.3972, 0.572, 0.0426], ["Ge", 0.7371, 0.6353, 0.4075], ["O", 0.3823, 0.1553, 0.8276], ["Er", 0.5076, 0.687, 0.2764], ["O", 0.0724, 0.6695, 0.5097], ["O", 0.9556, 0.2519, 0.6528], ["O", 0.018, 0.2104, 0.0607], ["O", 0.0861, 0.0107, 0.8923], ["O", 0.1631, 0.7501, 0.7076], ["O", 0.3044, 0.3739, 0.8019], ["O", 0.6446, 0.7455, 0.4038], ["O", 0.765, 0.7084, 0.913], ["O", 0.7097, 0.6346, 0.6726], ["Ge", 0.3119, 0.2447, 0.7364], ["Ge", 0.7318, 0.7425, 0.7737], ["Ge", 0.1694, 0.3667, 0.3698], ["Ge", 0.1301, 0.2148, 0.1475], ["O", 0.4116, 0.779, 0.4175], ["O", 0.1372, 0.5102, 0.6917], ["Er", 0.3055, 0.7696, 0.83], ["Ge", 0.7056, 0.6241, 0.115], ["O", 0.0463, 0.6512, 0.0163], ["Er", 0.8106, 0.2299, 0.7449], ["O", 0.3111, 0.3484, 0.3317], ["Er", 0.3986, 0.2166, 0.4368], ["O", 0.7695, 0.6036, 0.2567], ["O", 0.0654, 0.0027, 0.648], ["O", 0.2933, 0.6205, 0.5513], ["Er", 0.6177, 0.166, 0.3019], ["Ge", 0.8165, 0.9515, 0.6499], ["O", 0.5131, 0.5497, 0.3803], ["Ge", 0.9123, 0.6815, 0.9549], ["O", 0.9893, 0.4505, 0.1158], ["O", 0.938, 0.5026, 0.409], ["O", 0.1684, 0.0813, 0.1949], ["O", 0.8897, 0.9289, 0.5221], ["O", 0.963, 0.8064, 0.895], ["O", 0.0354, 0.8979, 0.1015], ["O", 0.4592, 0.7203, 0.9361], ["Ge", 0.0722, 0.8809, 0.9559], ["O", 0.6471, 0.9814, 0.2489], ["O", 0.2201, 0.1765, 0.426], ["O", 0.6842, 0.9603, 0.5767], ["Ge", 0.0483, 0.5835, 0.3831], ["Ge", 0.4009, 0.0201, 0.7734], ["Er", 0.8852, 0.3171, 0.0918], ["O", 0.5886, 0.9299, 0.0158], ["O", 0.8583, 0.7174, 0.4085], ["O", 0.1094, 0.3513, 0.5026], ["Ge", 0.8864, 0.7077, 0.2518], ["O", 0.2157, 0.5514, 0.0978], ["O", 0.0245, 0.6674, 0.262], ["O", 0.4501, 0.2044, 0.2418], ["O", 0.7835, 0.2415, 0.2327], ["Ge", 0.2098, 0.4816, 0.8183]]}, "run_times": ["r²SCAN and HSE06 on the channel's crystal in our DFT code (4 atoms): 11 s on 16 vCPUs (Intel Xeon).", "melt, quench and vibrations of the glass with PET-MAD, 6 runs (114 atoms): 1,905 to 2,795 s each on 4 vCPUs (AMD EPYC).", "r²SCAN relaxation of the glass in our DFT code, 6 runs (114 atoms): 158 to 923 s each on 16 vCPUs (AMD EPYC, Intel Xeon).", "levels of the glass in our DFT code, once with HSE06 and twice with dielectric-dependent PBE0, 6 runs (114 atoms): 340 to 651 s each on 16 vCPUs (AMD EPYC, Intel Xeon).", "melt and quench of the insulator on the channel with PET-MAD, 10 runs (291 atoms): 856 to 1,694 s each on 16 vCPUs (AMD EPYC, Intel Xeon).", "r²SCAN relaxation of the stack in our DFT code, 10 runs (381 atoms): 420 to 1,597 s each on 16 vCPUs (AMD EPYC, Intel Xeon)."]}